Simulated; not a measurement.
{"formula": "Sr3CaCu4O8", "space_group": "Pmmm", "property": "Bader charges", "method": {"name": "r²SCAN+U (U = 3 eV on Cu), with Bader's analysis of the density", "program": "our DFT code", "known_error": "In our tests on over 100 crystals, our DFT code's and VASP's mean charges of an element differed by 0.01 e in the median, and by about 0.3 e at most, in perchlorates, where our DFT code's match a calculation with all the electrons."}, "notes": ["A Bader charge is not an oxidation state: in a salt it's usually smaller, and in an alloy it also counts how the atoms share the space.", "Our own script averages the atoms' charges, and gives any maximum of the density on a bond between two like atoms of a non-metal or metalloid to those atoms.", "The remaining notes are on the crystal's structure and ground state.", "In our tests on ten oxides and oxychlorides of divalent Cu, the gap in r²SCAN with a U missed measured ones by 0.4 eV on average, and was from 1.0 too narrow to 0.4 too wide.", "r²SCAN+U can choose the wrong magnetic order, or give one to a crystal that really has none."], "structure": {"cell": {"a": 3.361, "b": 3.92, "c": 15.596}, "sites": [["Sr", "1a", 0, 0, 0], ["Sr", "2q", 0, 0, 0.2528], ["Ca", "1c", 0, 0, 0.5], ["Cu", "2t", 0.5, 0.5, 0.1259], ["Cu", "2t", 0.5, 0.5, 0.3778], ["O", "1f", 0.5, 0.5, 0], ["O", "1h", 0.5, 0.5, 0.5], ["O", "2s", 0.5, 0, 0.1264], ["O", "2s", 0.5, 0, 0.3818], ["O", "2t", 0.5, 0.5, 0.2521]], "relaxed_in": "r²SCAN+U (U = 3 eV on Cu)", "starting_structure": "a calculated one from the Materials Project"}, "values": {"mean_charges_e": {"Sr": 1.58, "Ca": 1.59, "Cu": 1.01, "O": -1.29}, "mean_basin_volumes_Å3": {"Sr": 15.1, "Ca": 11.8, "Cu": 11.8, "O": 12.7}}, "ground_state": {"method": "r²SCAN+U", "program": "our DFT code", "energy_above_hull_meV_per_atom": 25, "magnetic_order": "antiferromagnetic"}, "run_times": {"this_property": ["Our DFT code, r²SCAN+U single point with Bader charges (32 atoms, 96 k-points, spin-polarised): 78 s on 16 vCPUs (AMD EPYC)."]}}